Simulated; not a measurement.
{"series": "Ions by the loss of SiMe3 from MMe2(SiMe3), in the gas", "what_changes": "the central atom, M", "about": "These values are gathered from the members' own records, and the series may have further members that aren't given here. A pair of members is compared in the methods that have both. The methods disagree on it if two put it in opposite orders, each by more than any stated margin, and it's otherwise too close to tell if one is within that margin. Signs are counted likewise. A percentage is null where the mean size is within the margin. Agreement between methods doesn't show that they're right.", "quantities": [{"quantity": "the threshold at 0 K of dissociative attachment, with the electron on what is lost, in eV", "methods_and_checks": ["A threshold is the least energy that an electron has to bring for the parts at rest, with no barrier or resonance calculated, and a negative one means that the step gives out energy. Single points in PySCF, in a triple-zeta basis with diffuse functions (quadruple zeta for CCSD(T)), on ωB97X-D3(BJ) structures, with a shared spin–orbit shift and, unless the value is vertical, zero-point energy. A member may never have been made. Each ion has the lowest form that any start reached. Other isomers weren't searched for, and may lie lower. Thresholds of attachment aren't checked against measurements."], "members": [{"member": "e⁻ + BMe2(SiMe3) → BMe2 + SiMe3⁻", "ωB97M-V": 2.79, "PBE0-D3(BJ)": 2.76, "r²SCAN-D4": 2.63, "B2GP-PLYP-D3(BJ)": 2.79, "CCSD(T)": 2.74}, {"member": "e⁻ + AlMe2(SiMe3) → AlMe2 + SiMe3⁻", "ωB97M-V": 2.1, "PBE0-D3(BJ)": 2.1, "r²SCAN-D4": 2.01, "B2GP-PLYP-D3(BJ)": 2.13, "CCSD(T)": 2.08}, {"member": "e⁻ + GaMe2(SiMe3) → GaMe2 + SiMe3⁻", "ωB97M-V": 2.05, "PBE0-D3(BJ)": 2.13, "r²SCAN-D4": 2.06, "B2GP-PLYP-D3(BJ)": 2.18, "CCSD(T)": 2.09}, {"member": "e⁻ + InMe2(SiMe3) → InMe2 + SiMe3⁻", "ωB97M-V": 1.79, "PBE0-D3(BJ)": 1.83, "r²SCAN-D4": 1.72, "B2GP-PLYP-D3(BJ)": 1.88, "CCSD(T)": 1.77}, {"member": "e⁻ + SiMe2(SiMe3) → SiMe2 + SiMe3⁻", "ωB97M-V": 1.34, "PBE0-D3(BJ)": 1.81, "r²SCAN-D4": 1.83, "B2GP-PLYP-D3(BJ)": 1.64, "CCSD(T)": 1.44}, {"member": "e⁻ + PMe2(SiMe3) → PMe2 + SiMe3⁻", "ωB97M-V": 2.21, "PBE0-D3(BJ)": 2.25, "r²SCAN-D4": 2.14, "B2GP-PLYP-D3(BJ)": 2.26, "CCSD(T)": 2.18}, {"member": "e⁻ + AsMe2(SiMe3) → AsMe2 + SiMe3⁻", "ωB97M-V": 1.95, "PBE0-D3(BJ)": 2.06, "r²SCAN-D4": 1.96, "B2GP-PLYP-D3(BJ)": 2.06, "CCSD(T)": 1.93}], "agreement": {"margin": 0.05, "all methods": {"on_each_member's_sign": {"agree": 7, "disagree": 0}, "on_each_pair's_order": {"agree": 18, "disagree": 1, "too_close_to_tell": 2}}, "PBE0-D3(BJ) against ωB97M-V": {"on_each_member's_sign": {"agree": 7, "disagree": 0}, "on_each_pair's_order": {"agree": 18, "disagree": 0, "too_close_to_tell": 3}, "mean_difference": 0.101, "mean_absolute_difference_as_percent_of_the_mean_size": 5.4, "mean_absolute_difference_in_changes_between_members_as_percent_of_their_mean_size": 33.0}, "r²SCAN-D4 against ωB97M-V": {"on_each_member's_sign": {"agree": 7, "disagree": 0}, "on_each_pair's_order": {"agree": 18, "disagree": 1, "too_close_to_tell": 2}, "mean_difference": 0.0171, "mean_absolute_difference_as_percent_of_the_mean_size": 6.3, "mean_absolute_difference_in_changes_between_members_as_percent_of_their_mean_size": 41.8}, "B2GP-PLYP-D3(BJ) against ωB97M-V": {"on_each_member's_sign": {"agree": 7, "disagree": 0}, "on_each_pair's_order": {"agree": 20, "disagree": 0, "too_close_to_tell": 1}, "mean_difference": 0.101, "mean_absolute_difference_as_percent_of_the_mean_size": 5.0, "mean_absolute_difference_in_changes_between_members_as_percent_of_their_mean_size": 21.7}, "CCSD(T) against ωB97M-V": {"on_each_member's_sign": {"agree": 7, "disagree": 0}, "on_each_pair's_order": {"agree": 20, "disagree": 0, "too_close_to_tell": 1}, "mean_difference": 0.0, "mean_absolute_difference_as_percent_of_the_mean_size": 2.0, "mean_absolute_difference_in_changes_between_members_as_percent_of_their_mean_size": 11.0}}}, {"quantity": "the threshold at 0 K of dissociative ionisation, in eV", "methods_and_checks": ["A threshold is the least energy that an electron has to bring for the parts at rest, with no barrier or resonance calculated, and a negative one means that the step gives out energy. Single points in PySCF, in a triple-zeta basis with diffuse functions (quadruple zeta for CCSD(T)), on ωB97X-D3(BJ) structures, with a shared spin–orbit shift and, unless the value is vertical, zero-point energy. A member may never have been made. Each ion has the lowest form that any start reached. Other isomers weren't searched for, and may lie lower. The check that follows covers only the members that are marked as within it. On 16 measured thresholds of dissociative ionisation (of halomethanes, three hydrides and three carbonyls), ωB97M-V is off by a mean of 0.25 eV (2.1%), which passes the limit of 3% that was set beforehand, as do its trends."], "members": [{"member": "e⁻ + BMe2(SiMe3) → BMe2⁺ + SiMe3 + 2 e⁻", "ωB97M-V": 9.58, "PBE0-D3(BJ)": 9.55, "r²SCAN-D4": 9.42, "B2GP-PLYP-D3(BJ)": 9.56, "CCSD(T)": 9.73}, {"member": "e⁻ + AlMe2(SiMe3) → AlMe2⁺ + SiMe3 + 2 e⁻", "ωB97M-V": 9.02, "PBE0-D3(BJ)": 9.02, "r²SCAN-D4": 8.96, "B2GP-PLYP-D3(BJ)": 9.01, "CCSD(T)": 9.16}, {"member": "e⁻ + GaMe2(SiMe3) → GaMe2⁺ + SiMe3 + 2 e⁻", "ωB97M-V": 8.86, "PBE0-D3(BJ)": 8.75, "r²SCAN-D4": 8.75, "B2GP-PLYP-D3(BJ)": 8.82, "CCSD(T)": 8.95}, {"member": "e⁻ + InMe2(SiMe3) → InMe2⁺ + SiMe3 + 2 e⁻", "ωB97M-V": 8.53, "PBE0-D3(BJ)": 8.36, "r²SCAN-D4": 8.3, "B2GP-PLYP-D3(BJ)": 8.44, "CCSD(T)": 8.53}, {"member": "e⁻ + SiMe2(SiMe3) → SiMe2⁺ + SiMe3 + 2 e⁻", "ωB97M-V": 10.0, "PBE0-D3(BJ)": 10.09, "r²SCAN-D4": 9.99, "B2GP-PLYP-D3(BJ)": 10.05, "CCSD(T)": 10.2}, {"member": "e⁻ + PMe2(SiMe3) → PMe2⁺ + SiMe3 + 2 e⁻", "ωB97M-V": 10.9, "PBE0-D3(BJ)": 10.94, "r²SCAN-D4": 10.86, "B2GP-PLYP-D3(BJ)": 10.95, "CCSD(T)": 11.04}, {"member": "e⁻ + AsMe2(SiMe3) → AsMe2⁺ + SiMe3 + 2 e⁻", "ωB97M-V": 10.64, "PBE0-D3(BJ)": 10.63, "r²SCAN-D4": 10.6, "B2GP-PLYP-D3(BJ)": 10.66, "CCSD(T)": 10.71}], "agreement": {"margin": 0.05, "all methods": {"on_each_member's_sign": {"agree": 7, "disagree": 0}, "on_each_pair's_order": {"agree": 21, "disagree": 0}}, "PBE0-D3(BJ) against ωB97M-V": {"on_each_member's_sign": {"agree": 7, "disagree": 0}, "on_each_pair's_order": {"agree": 21, "disagree": 0}, "mean_difference": -0.0271, "mean_absolute_difference_as_percent_of_the_mean_size": 0.7, "mean_absolute_difference_in_changes_between_members_as_percent_of_their_mean_size": 9.5}, "r²SCAN-D4 against ωB97M-V": {"on_each_member's_sign": {"agree": 7, "disagree": 0}, "on_each_pair's_order": {"agree": 21, "disagree": 0}, "mean_difference": -0.0929, "mean_absolute_difference_as_percent_of_the_mean_size": 1.0, "mean_absolute_difference_in_changes_between_members_as_percent_of_their_mean_size": 8.3}, "B2GP-PLYP-D3(BJ) against ωB97M-V": {"on_each_member's_sign": {"agree": 7, "disagree": 0}, "on_each_pair's_order": {"agree": 21, "disagree": 0}, "mean_difference": -0.00571, "mean_absolute_difference_as_percent_of_the_mean_size": 0.4, "mean_absolute_difference_in_changes_between_members_as_percent_of_their_mean_size": 5.5}, "CCSD(T) against ωB97M-V": {"on_each_member's_sign": {"agree": 7, "disagree": 0}, "on_each_pair's_order": {"agree": 21, "disagree": 0}, "mean_difference": 0.113, "mean_absolute_difference_as_percent_of_the_mean_size": 1.2, "mean_absolute_difference_in_changes_between_members_as_percent_of_their_mean_size": 7.0}}}, {"quantity": "the threshold at 0 K of dissociative attachment, with the electron on what remains, in eV", "methods_and_checks": ["A threshold is the least energy that an electron has to bring for the parts at rest, with no barrier or resonance calculated, and a negative one means that the step gives out energy. Single points in PySCF, in a triple-zeta basis with diffuse functions (quadruple zeta for CCSD(T)), on ωB97X-D3(BJ) structures, with a shared spin–orbit shift and, unless the value is vertical, zero-point energy. A member may never have been made. Each ion has the lowest form that any start reached. Other isomers weren't searched for, and may lie lower. Thresholds of attachment aren't checked against measurements."], "members": [{"member": "e⁻ + BMe2(SiMe3) → BMe2⁻ + SiMe3", "ωB97M-V": 3.66, "PBE0-D3(BJ)": 3.59, "r²SCAN-D4": 3.46, "B2GP-PLYP-D3(BJ)": 3.6, "CCSD(T)": 3.5}, {"member": "e⁻ + AlMe2(SiMe3) → AlMe2⁻ + SiMe3", "ωB97M-V": 2.1, "PBE0-D3(BJ)": 2.05, "r²SCAN-D4": 1.98, "B2GP-PLYP-D3(BJ)": 2.1, "CCSD(T)": 2.01}, {"member": "e⁻ + GaMe2(SiMe3) → GaMe2⁻ + SiMe3", "ωB97M-V": 2.0, "PBE0-D3(BJ)": 1.96, "r²SCAN-D4": 1.86, "B2GP-PLYP-D3(BJ)": 2.02, "CCSD(T)": 1.95}, {"member": "e⁻ + InMe2(SiMe3) → InMe2⁻ + SiMe3", "ωB97M-V": 1.48, "PBE0-D3(BJ)": 1.39, "r²SCAN-D4": 1.24, "B2GP-PLYP-D3(BJ)": 1.42, "CCSD(T)": 1.36}, {"member": "e⁻ + SiMe2(SiMe3) → SiMe2⁻ + SiMe3", "ωB97M-V": 1.94, "PBE0-D3(BJ)": 1.97, "r²SCAN-D4": 1.85, "B2GP-PLYP-D3(BJ)": 2.0, "CCSD(T)": 1.9}, {"member": "e⁻ + PMe2(SiMe3) → PMe2⁻ + SiMe3", "ωB97M-V": 2.53, "PBE0-D3(BJ)": 2.49, "r²SCAN-D4": 2.36, "B2GP-PLYP-D3(BJ)": 2.52, "CCSD(T)": 2.46}, {"member": "e⁻ + AsMe2(SiMe3) → AsMe2⁻ + SiMe3", "ωB97M-V": 2.23, "PBE0-D3(BJ)": 2.2, "r²SCAN-D4": 2.08, "B2GP-PLYP-D3(BJ)": 2.23, "CCSD(T)": 2.14}], "agreement": {"margin": 0.05, "all methods": {"on_each_member's_sign": {"agree": 7, "disagree": 0}, "on_each_pair's_order": {"agree": 20, "disagree": 0, "too_close_to_tell": 1}}, "PBE0-D3(BJ) against ωB97M-V": {"on_each_member's_sign": {"agree": 7, "disagree": 0}, "on_each_pair's_order": {"agree": 20, "disagree": 0, "too_close_to_tell": 1}, "mean_difference": -0.0414, "mean_absolute_difference_as_percent_of_the_mean_size": 2.2, "mean_absolute_difference_in_changes_between_members_as_percent_of_their_mean_size": 5.7}, "r²SCAN-D4 against ωB97M-V": {"on_each_member's_sign": {"agree": 7, "disagree": 0}, "on_each_pair's_order": {"agree": 20, "disagree": 0, "too_close_to_tell": 1}, "mean_difference": -0.159, "mean_absolute_difference_as_percent_of_the_mean_size": 7.0, "mean_absolute_difference_in_changes_between_members_as_percent_of_their_mean_size": 8.1}, "B2GP-PLYP-D3(BJ) against ωB97M-V": {"on_each_member's_sign": {"agree": 7, "disagree": 0}, "on_each_pair's_order": {"agree": 20, "disagree": 0, "too_close_to_tell": 1}, "mean_difference": -0.00714, "mean_absolute_difference_as_percent_of_the_mean_size": 1.3, "mean_absolute_difference_in_changes_between_members_as_percent_of_their_mean_size": 6.7}, "CCSD(T) against ωB97M-V": {"on_each_member's_sign": {"agree": 7, "disagree": 0}, "on_each_pair's_order": {"agree": 20, "disagree": 0, "too_close_to_tell": 1}, "mean_difference": -0.0886, "mean_absolute_difference_as_percent_of_the_mean_size": 3.9, "mean_absolute_difference_in_changes_between_members_as_percent_of_their_mean_size": 6.5}}}]}